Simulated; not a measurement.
{"formula": "Mg2CdSe3", "space_group": "Cc", "property": "point defect", "of": {"defect": "Al on Mg's site", "site": ["Mg", "4a", 0, 0.0828, 0]}, "method": {"name": "HSE06 supercell at one k-point, with the atoms held where r²SCAN+rVV10 left them after a search in PBEsol, and corrected for its size", "program": "VASP 6.6.1, with our DFT code for the band gap and the permittivities, and pydefect 0.10.1 for the correction"}, "notes": ["Charges from +1 to −1 were calculated, in a supercell of 48 atoms whose images lie 11.2 Å apart. There, at one mean-value k-point, away from Γ, VASP relaxed eleven defect structures with PBEsol, and then, with r²SCAN+rVV10, the best at each charge that the defect held. A relaxation stops, often at its first step in the second functional, once it is predicted to gain under 4 meV more in the first or 8 meV in the second, and that gain is counted. One that runs out of steps may have up to 50 meV left. The size correction (after Kumagai and Oba) uses a static permittivity of 7.5. Of two sites it is on the one that is lowest at a charge of +1, by 0.01 eV in PBEsol. Its other charges were started only there, and on another site its levels may differ.", "Only the nearest neighbours are listed, so longer bonds may be left out.", "The remaining notes are on the crystal's structure and ground state.", "The gap in r²SCAN+rVV10 is typically 20 to 30% too narrow, by our tests."], "caution": "Some of these results are doubtful; see the notes after them.", "structure": {"cell": {"a": 7.327, "b": 12.691, "c": 7.33, "beta": 109.48}, "sites": [["Mg", "4a", 0, 0.0828, 0], ["Mg", "4a", 0.0017, 0.2488, 0.5], ["Cd", "4a", 0.0019, 0.415, 0.001], ["Se", "4a", 0.3707, 0.0874, 0.1184], ["Se", "4a", 0.373, 0.2552, 0.6287], ["Se", "4a", 0.385, 0.4168, 0.129]], "relaxed_in": "r²SCAN+rVV10", "starting_structure": "a calculated one from the Alexandria database"}, "values": {"host_band_gap_eV": 2.88, "stable_charges": [1, 0], "transition_levels": [{"charges": "+1/0", "above_valence_band_eV": 2.84, "below_conduction_band_eV": 0.05, "kind": "shallow donor"}]}, "ground_state": {"method": "r²SCAN+rVV10", "program": "our DFT code", "energy_above_hull_meV_per_atom": 17, "magnetic_order": "none"}, "notes_on_the_results": {"notes": ["VASP then ran HSE06 on two of the defect's structures and on the perfect cell, with the atoms held. Those are the states that were stable in r²SCAN or might become so, and the hybrid hasn't tested any other charge. The valence-band top is the perfect cell's highest level, moved by r²SCAN's step from its k-point to the true top, and the gap of 2.9 eV is HSE06's by our DFT code.", "As the Fermi level rises through the gap, the defect's charge goes from +1 to 0. (+1/0) is shallow: no deeper state of its electron was found, and a hydrogen-like model with a calculated band mass of 0.2 free-electron masses binds it by roughly 0.048 eV. No negative state was found to be stable in the gap.", "Counting from the valence-band top, the study from r²SCAN+rVV10's energies, in the same gap, has (+1/0) shallow, about 0.048 eV from the conduction-band bottom by a hydrogen-like model.", "At a charge of +1, it has 4 Se at 2.42 Å, where Mg had 4 Se at 2.56 Å.", "In HSE06 some of the charge is in a band at a charge of 0, so that state is left out.", "At a charge of −1 the extra electrons spread widely from each of the search's usual starting structures that settled in PBEsol, whose conduction band lies too low. So three distorted starting structures were relaxed again at a k-point where that band lies 0.62 eV higher. The lowest structure that kept those electrons localised was relaxed in r²SCAN+rVV10 at the usual k-point, and kept them there too.", "These further numbers aren't settled. A state at a charge of 0 isn't counted, since some of the charge is in a band. If it is counted, then by HSE06's own states, at +1 and 0, (+1/0) lies 0.33 eV inside the conduction band. The energy of so spread an electron depends on the cell. At its one k-point, the perfect crystal's lowest empty level lies 0.77 eV above the conduction-band bottom, and the electron gains up to 0.10 eV by exchange with itself.", "A shallow level's depth isn't the hybrid's own, since the model takes its mass and permittivity from the study in r²SCAN. HSE06 often makes so wide a gap too narrow, by a few tenths of an eV or, in the widest, by over 2 eV, so levels may lie further from one edge or both than is given, and one just inside the true gap may be missed."], "on_the_method": {"known_error": "Twenty donors' levels were 0.13 eV from measured ones on average, but the eight deeper than 0.1 eV were 0.3 off and the worst 1.2."}}, "run_times": {"this_property": ["Our DFT code, r²SCAN single point, 2 runs (12 atoms): 19 s (36 k-points) and 56 s (5×5×5 k-mesh) on 4 vCPUs (Intel Xeon).", "Our DFT code, r²SCAN single point with band energies, 2 runs (12 atoms, 36 k-points): 28 s (bands at 13 k-points) and 73 s (bands at 78 k-points) on 4 vCPUs (Intel Xeon).", "Our DFT code, HSE06 single point with band energies (12 atoms, 36 k-points, bands at 1 k-point): 2.1 min on 16 vCPUs (AMD EPYC).", "Our DFT code, r²SCAN single point with band energies (12 atoms, 4×4×4 k-mesh, bands at 4 k-points): 20 s on 4 vCPUs (AMD EPYC).", "Our DFT code, r²SCAN DFPT Γ-point phonons, permittivity and Born charges with their ground state (12 atoms, 60 k-points, further k-points of its own for the field's response): 1.8 min on 16 vCPUs (AMD EPYC).", "pydefect, finite-size charge corrections, 12 runs: 2 to 3 s each on 4 vCPUs (AMD EPYC), summing to 26 s.", "Its runs, timed or not, include those on the perfect crystal, and the semilocal search for the defect's structures."]}}